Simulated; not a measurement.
{"formula": "Au4InAl", "space_group": "C2/m", "property": "orbital make-up of the electronic states", "method": {"name": "r²SCAN, with Löwdin's projections of the states", "program": "our DFT code", "known_error": "In our tests on 61 crystals, our DFT code and VASP agreed within 0.05 eV on a centre and 1 point on a share nine times in ten, but another choice of orbitals often changes a share by 10 to 60% of itself, and typically moves a centre by 0.1 eV, or by 0.3 for an early metal's d and 0.7 for a metal's p."}, "notes": ["Our DFT code projects the states on free atoms' orbitals, made orthogonal by Löwdin's method, and our own script averages over energy, so counts and shares are approximate.", "A shell's centre is the mean energy of the middle 80% of its filled states, over all its element's atoms, and its marks are the means around their 10% and 90% points. Its count includes its share of the bonds, so a formally empty shell has one too.", "Energies are from the Fermi level, and states are counted down to −12 eV, or −17 for In 5s, In 5p and Al 3p. A shell may have gaps between its marks, so its centre is a mean and needn't be a level. Weight in a distant band can pull a mark far out, and the centre too.", "Densities of states are of both spins, and are converged to about 5%, except beside narrow peaks and in dips. Those at the Fermi level are averaged over about 0.1 eV, so beside a steep edge they take in its tail.", "The rest of the states lies in shells that aren't named, such as most elements' outer s, or in no orbital, as between the atoms. Most metals' empty p shells aren't projected on, so their neighbours' counts and shares take in part of that weight.", "These states are calculated without spin–orbit coupling, which would split Au 5d and In 5p."], "structure": {"cell": {"a": 5.063, "b": 5.014, "c": 8.474, "beta": 91.65}, "sites": [["Au", "4i", 0.0264, 0, 0.3427], ["Au", "4i", 0.4862, 0, 0.8248], ["In", "2a", 0, 0, 0], ["Al", "2d", 0, 0.5, 0.5]], "relaxed_in": "r²SCAN", "starting_structure": "a calculated one from the Alexandria database"}, "values": {"filled_shells": {"Au 5d": {"electrons_per_atom": 9.7, "centre_eV": -4.93, "lower_mark_eV": -6.6, "upper_mark_eV": -3.2}, "In 5s": {"electrons_per_atom": 1.3, "centre_eV": -6.06, "lower_mark_eV": -9.4, "upper_mark_eV": -0.9}, "In 5p": {"electrons_per_atom": 2.3, "centre_eV": -4.27, "lower_mark_eV": -8.1, "upper_mark_eV": -0.8}, "Al 3p": {"electrons_per_atom": 2.3, "centre_eV": -4.36, "lower_mark_eV": -7.9, "upper_mark_eV": -0.7}}, "states_at_the_fermi_level_per_eV_per_atom": 0.27, "mean_states_per_eV_per_atom_in_ranges_from_the_fermi_level": {"−1.5 to 0 eV": 0.3, "−0.3 to 0 eV": 0.29, "0 to 0.3 eV": 0.29, "0 to 1.5 eV": 0.24}, "shares_at_the_fermi_level_percent": {"In 5p": 18, "Al 3p": 17, "Au 5d": 16, "In 5s": 9, "the rest": 39}, "states_at_the_fermi_level_per_eV_per_atom_of_its_element": {"Au 5d": 0.065, "In 5s": 0.15, "In 5p": 0.29, "Al 3p": 0.28}}, "ground_state": {"method": "r²SCAN", "program": "our DFT code", "energy_above_hull_meV_per_atom": 48, "magnetic_order": "none"}, "notes_on_the_results": {"notes": ["Within 1.5 eV of the Fermi level the density of states, per eV and atom and averaged over about 0.1 eV, is highest (0.33) at −0.95 eV. Within 1.5 eV of the Fermi level it is lowest (0.20) at +1.40 eV."]}, "run_times": {"this_property": ["Our DFT code, r²SCAN single point with density of states (6 atoms, 500 k-points, 2,592-point k-mesh for the density of states): 22 s on 16 vCPUs (AMD EPYC)."]}}